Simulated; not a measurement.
{"formula": "MgMnF6", "space_group": "P-31c", "property": "altermagnetism and spin splitting", "method": {"name": "r²SCAN+U (U = 1.7 eV on Mn)", "program": "dft", "known_error": "Its classing of a given order agreed with a second analysis for all 137 antiferromagnets in our tests, and r²SCAN overstated the largest splitting by 40% in the one metal that we set against photoemission (Yang et al., arXiv:2405.12575)."}, "notes": ["These values belong to the calculated collinear order, which may well not be the real one, and another order would have others.", "In the calculated order, spins are opposed in all of the Mn–Mn pairs at 4.48 Å and in none at 4.82 Å. The real crystal's pattern can be another.", "The remaining notes are on the crystal's structure and ground state.", "In our tests on five chlorides and bromides, the gap in r²SCAN with a U was up to 1.5 eV too narrow. We have tested no fluoride, whose gap may be several eV too narrow.", "r²SCAN+U can choose the wrong magnetic order, or give one to a crystal that really has none."], "caution": "Some of these results are doubtful; see the notes after them.", "structure": {"cell": {"a": 4.82, "c": 8.969}, "sites": [["Mg", "2c", "1/3", "2/3", 0.25], ["Mn", "2b", 0, 0, 0], ["F", "12i", 0.0226, 0.3165, 0.1172]], "relaxed_in": "r²SCAN+U (U = 1.7 eV on Mn)", "starting_structure": "a calculated one from the Alexandria database"}, "values": {"is_altermagnet": true, "largest_spin_moment_within_a_sphere_μB": 2.49, "wave_type": "g", "mean_splitting_in_the_top_1_eV_of_filled_states_eV": 0.011, "mean_splitting_in_the_bottom_1_eV_of_empty_states_eV": 0.002, "largest_splitting_in_those_filled_states_eV": 0.11, "is_clearly_below_other_sorts_of_order": false, "best_other_order_less_best_altermagnet_meV_per_magnetic_atom": 0.2}, "ground_state": {"method": "r²SCAN+U", "program": "dft", "energy_above_hull_meV_per_atom": 12, "magnetic_order": "antiferromagnetic", "kind_of_order_is_decided_in_this_method": false}, "notes_on_the_results": {"notes": ["It is an altermagnet, of g-wave type. No translation or inversion takes one spin's atoms to the other's, but a twofold rotation does. So the two spins' bands are split, with a sign that changes across four surfaces through Γ. Of the orders that were searched, the best that isn't an altermagnet lies within 0.5 meV per Mn of it, which is too close to rank. That compares the best order of each sort on the structure and k-points of the search's rougher runs, and so leaves out what each gains by relaxing. An order that alternates from cell to cell is no altermagnet. For each of the 3 distinct ways to double the cell, the one that is most like this order was also run, with no atom moved from this order's own relaxed structure. The lowest of those, which alternates across the (001) planes, lies within 0.5 meV per Mn of it, which is too close to rank. The energy that is given for the best other order counts the lowest of the doubled cells too.", "The splittings leave out spin–orbit coupling, and are between each band and the same band of the other spin at its k-point. A mean splitting is over a mesh of 1,009 k-points that is skewed to keep off the planes where symmetry allows no splitting. The largest splitting found in the top 1 eV of the filled states is 0.11 eV, between −1.01 and −0.90 eV from the valence top, at a point near k = (0.43, −0.08, 0.3). Bands are paired in order of energy, which understates a splitting where they cross. Here k is in the reciprocal axes of the conventional cell.", "The remaining notes are on the crystal's structure and ground state.", "The crystal lies 12 meV per atom above another structure of this formula, one from the Materials Project in space group R-3.", "The magnetic order is undecided, since the lowest states are too close to rank with confidence.", "The gap depends on the order: in r²SCAN+U and on the same k-points, another state, with a net moment of 3.0 μB per formula unit, has a gap that is 0.30 eV narrower."]}, "run_times": {"this_property": ["r²SCAN+U single point with band energies, 2 runs (16 atoms, 320 k-points, bands at 252 k-points, spin-polarised): 24 to 28 s each on 16 vCPUs (AMD EPYC).", "r²SCAN+U single point, 4 runs (spin-polarised): from 8 s (16 atoms, 144 k-points) to 18 s (32 atoms, 72 k-points) on 16 vCPUs (AMD EPYC), summing to 53 s.", "Together these used 28 vCPU-minutes."]}}